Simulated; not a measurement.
{"formula": "TaFeSb", "space_group": "F-43m", "property": "Seebeck coefficient against doping and temperature", "of": {"carriers": "electrons"}, "method": {"name": "Boltzmann equation at a constant relaxation time, on HSE06's bands with spin–orbit coupling, as our own script fitted them to its levels and r²SCAN's", "program": "The DFT code and BoltzTraP2 26.3.1", "known_error": "In our only tests with gaps over 1 eV in r²SCAN, on three oxides and TiCoSb, whose gaps reach 2.2 eV, it fell short of all 14 measured coefficients, typically by a third."}, "notes": ["BoltzTraP2 interpolated the bands from 129 k-points that symmetry leaves distinct, and misses further points near the edges by about 1 meV.", "In an intermetallic compound of a transition metal, HSE06 can make the gap far too wide.", "Each mass is that of one parabolic band with as many electrons and the same conductivity or Seebeck coefficient.", "While one sign of carrier conducts, the coefficient depends on how the relaxation time changes with energy, and not on its length. The second set of values has scattering in proportion to the density of states, which in doped crystals missed measurements by more, nearly always falling short, and sometimes had the wrong sign.", "Doping only moves the Fermi level in the static crystal's bands, which is crude at 10²¹ per cm³. Phonon drag and polarons are left out, and whether the crystal can be so doped or so heated isn't calculated."], "caution": "Some of these results are doubtful; see the notes after them.", "values": {"net_doping_per_cm3": [1e+18, 1e+19, 1e+20, 1e+21], "seebeck_coefficient_microvolt_per_K": {"300 K": [-472, -277, -108, -31], "600 K": [-567, -370, -185, -88], "900 K": [-650, -454, -266, -148]}, "seebeck_coefficient_with_scattering_by_density_of_states_microvolt_per_K": {"300 K": [-416, -224, -64, 40], "600 K": [-502, -305, -118, 27], "900 K": [-561, -363, -171, -8]}, "conductivity_over_relaxation_time_1e18_per_ohm_m_s": {"300 K": [0.067, 0.67, 6.1, 27], "600 K": [0.055, 0.55, 5.0, 26], "900 K": [0.041, 0.4, 3.8, 24]}, "undoped_seebeck_coefficient_microvolt_per_K": {"900 K": -144}, "undoped_seebeck_coefficient_with_scattering_by_density_of_states_microvolt_per_K": {"900 K": -751}, "undoped_conductivity_over_relaxation_time_1e18_per_ohm_m_s": {"900 K": 0.0011}, "undoped_carriers_of_each_sign_per_cm3": {"900 K": 1.6e+16}, "fermi_level_above_the_conduction_band_bottom_eV": {"300 K": [-0.08, -0.01, 0.08, 0.29], "600 K": [-0.22, -0.09, 0.04, 0.25], "900 K": [-0.39, -0.21, -0.03, 0.21]}, "conductivity_mass_in_electron_masses": {"300 K": [0.42, 0.42, 0.46, 1.0], "600 K": [0.51, 0.52, 0.57, 1.1], "900 K": [0.7, 0.7, 0.75, 1.2]}, "seebeck_mass_in_electron_masses": {"300 K": [0.85, 0.85, 0.85, 1.0], "600 K": [0.88, 0.88, 0.91, 1.6], "900 K": [1.1, 1.1, 1.2, 2.0]}, "highest_power_factor_over_relaxation_time_1e10_W_per_m_K2_s": {"300 K": 7.5, "600 K": 21, "900 K": 53}, "doping_at_that_power_factor_per_cm3": {"300 K": 6e+19, "600 K": 1e+21, "900 K": 1e+21}, "seebeck_coefficient_at_that_power_factor_microvolt_per_K": {"300 K": -145, "600 K": -88, "900 K": -148}, "with_a_coefficient_of_at_least_100_microvolt_per_K": {"highest_power_factor_over_relaxation_time_1e10_W_per_m_K2_s": {"600 K": 18}, "doping_at_that_power_factor_per_cm3": {"600 K": 2e+20}, "seebeck_coefficient_at_that_power_factor_microvolt_per_K": {"600 K": -151}}, "gap_of_these_bands_eV": 1.57}, "structure": {"cell": {"a": 5.914}, "sites": [["Ta", "4a", 0, 0, 0], ["Fe", "4c", 0.25, 0.25, 0.25], ["Sb", "4b", 0.5, 0.5, 0.5]], "relaxed_in": "r²SCAN", "starting_structure": "a calculated one from the Alexandria database"}, "ground_state": {"method": "r²SCAN", "program": "dft", "energy_above_hull_meV_per_atom": 0, "magnetic_order": "none"}, "notes_on_the_results": {"notes": ["The bands are r²SCAN's, corrected by a fit to HSE06's own levels at 78 k-points. Near the edges the fit misses a point that is left out of it by about 7 meV, on average.", "The bands have a gap of 1.57 eV, against a gap of 1.04 eV in r²SCAN with spin–orbit coupling.", "Within 0.3 eV of their bottom, the conduction bands have minima at X (3 valleys). Near the valence band's top the fit misses one of HSE06's own levels by 34 meV. Valleys with a barrier of under 15 meV between them count as one.", "The undoped values hang on the gap, and the coefficient above all on the assumption that electrons and holes have the same relaxation time. At 900 K they hold only for a perfect crystal, since a real one's defects can outnumber so few carriers. At 900 K the coefficient can be tens of μV/K off, since the sums count no state over 18 kT from the Fermi level. At 300 and 600 K the gap is too wide for the sums to give them.", "The highest power factor is sought among the dopings of 10¹⁷ to 10²¹ per cm³ that give the coefficient the carriers' own sign, and leave the Fermi level within 0.5 eV of the gap. At 600 and 900 K it is still rising at one of those limits. At 600 K its coefficient is under 100 μV/K in size, so the carriers' own conduction of heat would leave a poor thermoelectric.", "The remaining notes are on the crystal's structure and ground state.", "Without spin–orbit coupling, a narrow gap in r²SCAN of a compound of Sb, Te, Hg or Tl can be too wide as well as too narrow."]}, "run_times": {"this_property": ["r²SCAN+SOC single point with band energies, 6 runs (3 atoms, 6×6×6 k-mesh): from 9 s (bands at 10 k-points) to 22 s (bands at 78 k-points) on 4 vCPUs (Intel Xeon), summing to 78 s.", "Gaussian-process model of a hybrid's correction to the bands, 4 runs: 1 to 2 s each on 4 vCPUs (AMD EPYC), summing to 5 s.", "HSE06+SOC single point with band energies, 3 runs (3 atoms, 5×5×5 k-mesh, light settings): from 36 s (bands at 20 k-points) to 48 s (bands at 28 k-points) on 16 vCPUs (Intel Xeon), summing to 2.1 min.", "BoltzTraP2, band interpolation and Boltzmann transport (3 atoms, 12 bands, 129 irreducible k-points): 14 s on 4 vCPUs (AMD EPYC).", "BoltzTraP2, band interpolation and search for valleys (3 atoms, 12 bands, 129 irreducible k-points): 7 s on 4 vCPUs (AMD EPYC).", "Together these used 41 vCPU-minutes."]}}